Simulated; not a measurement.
{"material": "P6/mmm LaZn₅(0001) on P6₃/mmc Ti₂AlC(0001)", "family": "joints between two conductors", "design": {"substrate": "Ti2AlC", "film": "LaZn5", "fit": 1}, "method": "One abrupt interface between two stoichiometric slabs in vacuum, at 0 K, with the film strained to the substrate. Indices are on the axes of each space group's standard setting. Each crystal was relaxed beforehand in r²SCAN+rVV10 in VASP. The learned potential PET-MAD ranked its faces and endings, and with D3 chose the arrangement, and but for magnetic metals and some other magnets set the film's thinning and inner displacements and each slab's far face, which DFT holds as they are. r²SCAN+rVV10 in our DFT code (PAW, 480 eV, dipole correction) relaxed up to 6 Å on each side of the interface, and the same atoms of each slab alone, for up to three pairs of endings. The values are those of the pair with the highest work of separation less the cost of its two cuts, which is the potential's less what the bare slabs gain in DFT.", "check_against_measurements": {"summary": "The works were compared with published values for 30 pairs. The 6 pairs of solid elements, whose values rest on estimated surface energies, were 0.27 J/m² off (root mean square), but the 24 of a metal on a carbide, nitride or boride, mostly measured as liquid drops and then raised by 28% (the median by which the solid metals' calculated surface energies exceed their liquids' measured surface tensions), were 1.3 J/m² too high on average, and their differences hardly beat predicting none (1.15 against 1.26 J/m²). The work functions of 41 faces, nearly all of elements, were 0.31 eV off, and 0.11 eV too low on average. Works between other compounds, and the distance, are unchecked. About a fifth of the library was added after this comparison: most of its magnets, ordered alloys and semimetals, every crystal of over 24 atoms, and those with Pr, Nd or a noble gas.", "properties": {"work of separation": {"bar": "missed, with an error in a change of 1.18 J/m², against a bar of 0.45 and 1.44 for predicting no change", "least_change_taken_as_resolved": "1.45 J/m²"}, "contact potential": {"bar": "missed, with an error in a change of 0.41 eV, against a bar of 0.30 and 0.82 for predicting no change", "least_change_taken_as_resolved": "0.45 eV"}}}, "warnings": ["Nothing tests how far the two crystals would react in time, or whether this interface could be grown. Other faces, endings or oxygen contents can give very different values."], "substrate": {"formula": "Ti2AlC", "space_group": "P6_3/mmc", "lattice_lengths_A": [3.052, 3.052, 13.682], "face": "(0001)", "cells_in_the_ending": 1, "outer_planes_before_relaxing": "Ti, C at 1.1 Å, Ti at 2.3 Å", "on_the_relaxed_bare_face": "each element's outermost atom lies at a depth of 0.0 Å for Ti, 1.1 Å for C and 4.6 Å for Al", "bare_work_function_eV": 4.82}, "film": {"formula": "LaZn5", "space_group": "P6/mmm", "lattice_lengths_A": [5.41, 5.41, 4.183], "face": "(0001)", "cells_in_the_ending": 1, "outer_planes_before_relaxing": "Zn₃, LaZn₂ at 2.1 Å", "on_the_relaxed_bare_face": "each element's outermost atom lies at a depth of 0.0 Å for Zn and 2.2 Å for La", "note": "The lattice lengths are the unstrained crystal's, and the bare levels the strained film's.", "bare_work_function_eV": 4.81}, "fit": "1 cell of LaZn₅(0001) on 3 of Ti₂AlC(0001), with [2-1-10] along [1-100], in 24.2 Å² and 42 atoms; the film is strained by −2.3% and −2.3% in the plane and +2.0% along its normal", "values": {"work_of_separation_J_per_m2": 4.23, "shortest_distance_across_A": 2.7, "contact_potential_eV": -0.01}, "standard_errors": {}, "definitions": {"work_of_separation_J_per_m2": "The energy to part the interface into two relaxed slabs, with the film still strained.", "shortest_distance_across_A": "The shortest distance between an atom of the substrate and one of the film.", "contact_potential_eV": "The film's work function less the substrate's, on the bare faces that join."}, "search": ["the learned potential PET-MAD, with D3's dispersion, relaxed 32 placings of 4 pairs of endings, and has a work of separation of 4.40 J/m² for this one", "Ti₂AlC ends, before relaxing and in one cell of its face, in Ti, C at 1.1 Å, Ti at 2.3 Å", "LaZn₅ ends, before relaxing and in one cell of its face, in Zn₃, LaZn₂ at 2.1 Å"], "other_endings": ["in the same DFT with LaZn₅ ending in LaZn₂, Zn₃ at 2.1 Å, which ranks 1.01 J/m² behind: contact potential −1.07 eV and work of separation 3.21 J/m², with a bare work function of 3.75 eV for LaZn₅ and Zn–Ti nearest across (its joined cell's furthest atom, of La, moved 0.35 Å)"], "bonding": "shortest distance across 2.70 Å (Zn–Ti, the film's atom first); contacts within 1.17 times their covalent radii and 0.7 Å of both atoms' shortest: Zn–Ti 24.8 per nm² at 2.70–2.71 Å", "structure": {"cell_A": [[0.0, 5.286, 0.0], [-4.578, -2.643, 0.0], [0.0, 0.0, 38.4]], "symbols": "Al Ti C Ti Al Ti C Ti Al Ti C Ti Al Ti C Ti Al Ti C Ti Al Ti C Ti La Zn Zn Zn Zn Zn La Zn Zn Zn Zn Zn La Zn Zn Zn Zn Zn", "substrate_atoms": 24, "positions_from_the_learned_potential_A": [[-3.05, 1.76, 7.13], [-1.52, 0.88, 9.37], [-3.05, -0.0, 10.53], [-3.05, 1.76, 11.68], [-1.53, 0.88, 13.92], [-3.05, 1.77, 16.18], [-3.05, -0.02, 17.32], [-1.53, 0.88, 18.41], [-4.57, -0.88, 7.13], [-3.05, 3.52, 9.37], [-4.58, 2.64, 10.53], [-4.58, -0.88, 11.68], [-3.05, -1.76, 13.92], [-4.57, -0.89, 16.18], [-4.56, 2.65, 17.32], [-3.05, 3.52, 18.57], [-1.52, 4.4, 7.13], [-4.58, 0.88, 9.37], [-1.52, 2.64, 10.53], [-1.52, 4.4, 11.68], [0.0, 3.52, 13.92], [-1.53, 4.4, 16.18], [-1.54, 2.65, 17.32], [-0.0, 3.52, 18.41], [-3.06, -1.75, 31.27], [-1.54, 0.89, 31.25], [-0.0, 3.54, 31.24], [-3.06, 0.89, 29.11], [-0.78, 2.21, 29.12], [-0.78, -0.43, 29.11], [-3.06, -1.75, 26.97], [-1.53, 0.89, 26.97], [-0.01, 3.53, 26.97], [-3.06, 0.89, 24.85], [-0.77, 2.21, 24.85], [-0.77, -0.44, 24.85], [-3.06, -1.75, 22.72], [-1.53, 0.88, 22.75], [-0.01, 3.53, 22.75], [-3.05, 0.92, 20.64], [-0.74, 2.19, 20.64], [-0.79, -0.45, 20.64]], "relaxed_positions_A": [[-3.05, 1.76, 7.13], [-1.52, 0.88, 9.37], [-3.05, -0.0, 10.53], [-3.05, 1.76, 11.68], [-1.53, 0.88, 13.92], [-3.05, 1.77, 16.19], [-3.06, -0.02, 17.33], [-1.53, 0.88, 18.43], [-4.57, -0.88, 7.13], [-3.05, 3.52, 9.37], [-4.58, 2.64, 10.53], [-4.58, -0.88, 11.68], [-3.05, -1.76, 13.92], [-4.57, -0.88, 16.19], [-4.57, 2.65, 17.33], [-3.05, 3.52, 18.57], [-1.52, 4.4, 7.13], [-4.58, 0.88, 9.37], [-1.52, 2.64, 10.53], [-1.52, 4.4, 11.68], [0.0, 3.52, 13.92], [-1.54, 4.4, 16.19], [-1.54, 2.65, 17.33], [-0.0, 3.52, 18.43], [-3.05, -1.76, 31.34], [-1.53, 0.88, 31.32], [0.0, 3.53, 31.32], [-3.06, 0.88, 29.19], [-0.77, 2.21, 29.19], [-0.77, -0.44, 29.19], [-3.06, -1.76, 27.05], [-1.53, 0.88, 27.05], [-0.0, 3.53, 27.05], [-3.06, 0.88, 24.91], [-0.77, 2.2, 24.91], [-0.77, -0.44, 24.91], [-3.06, -1.76, 22.84], [-1.53, 0.89, 22.77], [-0.01, 3.52, 22.77], [-3.06, 0.94, 20.66], [-0.73, 2.18, 20.65], [-0.81, -0.47, 20.66]], "largest_force_eV_per_A": 0.032}, "run_times": ["structure search with the learned potential PET-MAD and D3 (42 atoms): 74 s on 16 vCPUs (AMD EPYC).", "r²SCAN+rVV10 relaxation of a slab in our DFT code, 5 runs (18 to 42 atoms): 39 to 169 s each on 16 vCPUs (AMD EPYC, Intel Xeon).", "r²SCAN+rVV10 single point of a slab in our DFT code, 5 runs (18 to 42 atoms): 28 to 160 s each on 16 vCPUs (AMD EPYC, Intel Xeon)."]}